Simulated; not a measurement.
{"formula": "Rb3Cu2MnBr8", "space_group": "P-3m1", "property": "electric field gradients and quadrupole couplings", "method": {"name": "r²SCAN+U+rVV10 (U = 1.7 eV on Mn)", "program": "dft", "known_error": "In our tests on 74 crystals, none a known magnet or with a U, 83 quadrupole couplings lay typically 10% from the measured ones, but small ones can be far off, and in four salts with nearly degenerate d orbitals Fe's Mössbauer splittings were mostly 1.6 to 3 times too large."}, "notes": ["The gradients are for atoms at rest. Vzz is the tensor's principal value of largest size. A coupling is the size of eQVzz/h, for the isotope's tabulated quadrupole moment Q (Stone, IAEA, INDC(NDS)-0833, 2021). A site's number counts its element's sites in the structure's order.", "The gradients are those of the magnetic state, whose order, uneven filling of the orbitals or slight distortion can give a site a gradient or an asymmetry that the structure's symmetry forbids. Where it makes a site's atoms differ, the largest is given. An NQR line leaves out the hyperfine field of that order, which would split it.", "The remaining notes are on the crystal's structure and ground state.", "r²SCAN binds monovalent Cu in halides too weakly against divalent Cu and the metal, by 0.3 to 0.5 eV for each Cu atom in our tests against measurement. So it makes the real CuCl, CuBr and CuI unstable, and halides with less Cu too stable.", "r²SCAN+U+rVV10 can choose the wrong magnetic order, or give one to a crystal that really has none."], "caution": "The crystal's structure or ground state is in some doubt; see the notes after the results.", "values": {"sites": {"Rb1": {"Vzz_1e21_V_per_m2": -1.42, "asymmetry": 0.0, "isotope": "87Rb", "quadrupole_coupling_size_MHz": 4.59, "highest_NQR_line_MHz": 2.3}, "Rb2": {"Vzz_1e21_V_per_m2": -2.43, "asymmetry": 0.0, "isotope": "87Rb", "quadrupole_coupling_size_MHz": 7.83, "highest_NQR_line_MHz": 3.91}, "Cu": {"Vzz_1e21_V_per_m2": -5.28, "asymmetry": 0.0, "Vzz_axis": "along c (towards a neighbouring Br)", "isotope": "63Cu", "quadrupole_coupling_size_MHz": 28.1, "highest_NQR_line_MHz": 14.1}, "Mn": {"Vzz_1e21_V_per_m2": -0.68, "asymmetry": 0.0, "isotope": "55Mn", "quadrupole_coupling_size_MHz": 5.39, "highest_NQR_line_MHz": 1.62}, "Br1": {"Vzz_1e21_V_per_m2": 17.9, "asymmetry": 0.0, "isotope": "79Br", "quadrupole_coupling_size_MHz": 134, "highest_NQR_line_MHz": 67.0}, "Br2": {"Vzz_1e21_V_per_m2": 27.4, "asymmetry": 0.01, "isotope": "79Br", "quadrupole_coupling_size_MHz": 204, "highest_NQR_line_MHz": 102}}}, "structure": {"cell": {"a": 7.333, "c": 9.461}, "sites": [["Rb", "1a", 0, 0, 0], ["Rb", "2d", "1/3", "2/3", 0.3788], ["Cu", "2d", "1/3", "2/3", 0.7955], ["Mn", "1b", 0, 0, 0.5], ["Br", "2d", "1/3", "2/3", 0.0373], ["Br", "6i", 0.1636, 0.8364, 0.6729]], "relaxed_in": "r²SCAN+U+rVV10 (U = 1.7 eV on Mn)", "starting_structure": "a calculated one from the Alexandria database"}, "ground_state": {"method": "r²SCAN+U+rVV10", "program": "dft", "energy_above_hull_meV_per_atom": 52, "magnetic_order": "ferrimagnetic", "kind_of_order_is_decided_in_this_method": false}, "notes_on_the_results": {"notes": ["By Löwdin's projections, Cu's d orbitals hold 9.69 electrons, and dxy + dx²−y² − (dxz + dyz)/2 − dz² is +0.01, with z along the axis of Vzz. These counts move charge from anions to cations, so they compare only between sites with like neighbours, and to about 0.03 electron. A positive imbalance makes Vzz more positive, but uneven p orbitals, which aren't counted, often outweigh it.", "At Rb1, Rb2, Mn, Br1 and Br2, a coarser mesh of k-points may change the gradient by up to a quarter, or by 0.04 × 10²¹ V/m² where it is small.", "The remaining notes are on the crystal's structure and ground state.", "The magnetic order is undecided, since the lowest states are too close to rank with confidence.", "The Mn ions lie on a symmetry axis and, by a rough count from the net moment, may have their d level partly filled. Uniform strains that split it led to no clearly lower state, but no run started from a Jahn–Teller distortion that alternates from ion to ion. So r²SCAN+U+rVV10 could have missed a gap that needs such a distortion, or an order of the orbitals or charges.", "The electrons with a U may settle in several states, and this is the lowest that a search found in this cell.", "The ground state's Fermi level lies about 0.2 eV below a gap of about 2.5 eV, with 1 hole between them for every 14 atoms.", "The crystal comes out as a metal with its U, which suits insulators: a U favours moments, and an order of charges or orbitals that would open a gap can be missed."]}, "run_times": {"this_property": ["r²SCAN+U+rVV10 single point with electric field gradients, 2 runs (14 atoms, spin-polarised): 74 s (525 k-points) and 80 s (288 k-points) on 16 vCPUs (Intel Xeon).", "r²SCAN+U+rVV10 single point (14 atoms, 288 k-points, spin-polarised): 58 s on 16 vCPUs (Intel Xeon).", "Together these used 57 vCPU-minutes."]}}